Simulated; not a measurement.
{"formula": "Li2AgVCl6", "space_group": "R3", "property": "magnetic ground state among collinear orders", "method": {"name": "r²SCAN+U (U = 1 eV on V)", "program": "dft", "known_error": "On oxides and halides with a U in our tests, it told rightly whether a magnet has a net moment or is an antiferromagnet in 158 of 184, missed measured ordered moments by 0.3 μB on average, and gave an order to 10 of 11 that really have none. Its competing phases and elements may have used any of our builds. Put on one zero, their energies agreed within 0.13 meV per atom in nine of ten, but about one magnetic run in fifty ended in another state."}, "notes": ["The moments are spins alone, and a site's is that within a sphere whose radius is about 0.4 of its atom's shortest bond.", "In our tests on five chlorides and bromides, the gap in r²SCAN with a U was up to 1.5 eV too narrow."], "caution": "Some of these results are doubtful; see the notes after them.", "values": {"magnetic_order": "ferromagnetic", "kind_of_order_is_decided_in_this_method": false, "net_moment_μB_per_formula_unit": 2.0, "magnetisation_T": 0.11, "site_moments_μB": {"V": 1.77}, "list_of_orders": [{"order": "parallel spins", "energy_meV_per_magnetic_atom": 0}, {"order": "spins opposed in 2/3 of the V–V pairs at 6.38 Å and 1/3 at 6.90 Å", "energy_meV_per_magnetic_atom": 0.3}, {"order": "spins opposed in 2/3 of the V–V pairs at 6.38 Å and 2/3 at 6.90 Å", "energy_meV_per_magnetic_atom": 0.5}, {"order": "spins opposed in none of the V–V pairs at 6.38 Å and all at 6.90 Å", "energy_meV_per_magnetic_atom": 1.1}]}, "structure": {"cell": {"a": 6.381, "c": 17.503}, "sites": [["Li", "3a", 0, 0, 0], ["Li", "3a", 0, 0, 0.4853], ["Ag", "3a", 0, 0, 0.194], ["V", "3a", 0, 0, 0.6789], ["Cl", "9b", 0.0077, 0.3215, 0.7519], ["Cl", "9b", 0.0225, 0.7135, 0.5944]], "relaxed_in": "r²SCAN+U (U = 1 eV on V)", "starting_structure": "a calculated one from the Alexandria database"}, "ground_state": {"method": "r²SCAN+U", "program": "dft", "energy_above_hull_meV_per_atom": 18}, "notes_on_the_results": {"notes": ["By their coarse meshes of k-points, the list's energies can be several meV off.", "The magnetic order is undecided, since the lowest states are too close to rank with confidence. One of them has opposed spins and no net moment, and the values are for another.", "This is the lowest state found from five collinear starts. The list's distances and energies, per V, are from rougher runs with fewer k-points, on the structure relaxed from parallel spins. With the full k-points, and relaxed only where that promised a gain, the best other state lies 0.3 meV per V higher. The gap depends on the order: in r²SCAN+U and on the same k-points, another state, with opposed spins and no net moment, has a gap that is 0.12 eV wider. The list leaves out the state without moments, which lies at +1985.", "The electrons with a U may settle in several states, and this is the lowest that a search found in this cell."]}}